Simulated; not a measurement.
{"material": "CuPd(110) on V₂C(111) (ζ-Fe₂N structure)", "family": "metal films on conducting carbides and nitrides", "design": {"metal": "CuPd(110)", "substrate": "V2C(111)"}, "interface": "CuPd(110) on V₂C(111) (ζ-Fe₂N structure)", "metal_structure": "caesium chloride", "model": "A clean film on a clean face, at 0 K. It is strained to a common cell with at least six of its atoms to a layer, and never to a smaller one or a multiple of that, even where the two lattices match, so it usually meets the face at many different sites. The work of adhesion is the work to part them, or twice the metal's surface energy if that is less. The contact angle follows from it by the Young–Dupré equation.", "method": "r²SCAN+rVV10 with PAW at 450 eV, in the DFT code. The learned potential PET-MAD searched for the face's reconstruction and the film's placing, and DFT relaxed the lowest that it found, with the ceramic's lower half held and the film's outer layers rigid. There is no dipole correction. Each material's crystal and surface energy, and an insulator's band edges, were calculated once beforehand, and aren't among this design's timed runs.", "check_against_measurements": {"summary": "The work of adhesion was compared with published wetting, mostly read at second hand (Samsonov 1980, Xiao 1996, Nicholas 1998, Frage 2002, and others). Nearly all is of liquid drops, whose works were divided by 0.78, the median ratio of the liquids' measured tensions to the calculated surface energies. Only six pairs on these crystals were scored, too few for a verdict. Changes between Ag, Cu, Co and Ni on TiN were 0.89 J/m² off, against 1.68 for predicting none. The one change of substrate was 2.7 J/m² off, against a single doubtful angle for Co on ZrN, so the least change is supported only for a change of metal. On TiN and TiC, Ag, Cu, Co and Sn came out 0.5 to 1.2 J/m² too high. Pairs that reacted in the laboratory or were disputed were left out, though some are allowed here, such as Co on TiC. The angle was not scored, and the height is unchecked. Those six are all on the rock salt structure. Two that were found later, Cu on Mo₂C and Ag on Ti₂SnC, were missed by 0.1 and 0.2 J/m². The second was calculated to wet fully, so its value is just twice silver's surface energy. The other structures are unchecked, as are films of Sb, Bi and compounds.", "properties": {"work of adhesion": {"bar": "missed, with an error in a change of 1.30 J/m² where at most 0.45 was allowed, on 4 independent changes where 8 were needed", "least_change_taken_as_resolved": "1.5 J/m²"}}}, "warnings": ["The film is perfectly ordered, and none of its elements is let gather at a face. Its contact angle is only formal."], "work_of_adhesion_J_per_m2": 3.53, "work_to_part_J_per_m2": 3.53, "work_to_part_before_sides_relax_J_per_m2": 4.04, "work_to_part_by_PET_MAD_J_per_m2": 2.98, "given_back_as_sides_relax_J_per_m2": {"film": 0.36, "ceramic": 0.15}, "contact_angle_degrees": 36, "metal_surface_energy_J_per_m2": 1.95, "ceramic_surface_energy_mean_of_both_faces_J_per_m2": 3.33, "first_layer_above_highest_ceramic_atom_angstrom": 1.46, "first_layer_to_nearest_ceramic_atom": {"Cu–V": {"least_angstrom": 2.37, "mean_angstrom": 2.55, "film_atoms": 7, "film_atoms_near_the_least": 6, "near_means_within_angstrom": 0.35}, "Cu–C": {"least_angstrom": 2.05, "mean_angstrom": 2.9, "film_atoms": 7, "film_atoms_near_the_least": 2, "near_means_within_angstrom": 0.35}, "Pd–V": {"least_angstrom": 2.3, "mean_angstrom": 2.53, "film_atoms": 7, "film_atoms_near_the_least": 5, "near_means_within_angstrom": 0.35}, "Pd–C": {"least_angstrom": 2.14, "mean_angstrom": 2.92, "film_atoms": 7, "film_atoms_near_the_least": 2, "near_means_within_angstrom": 0.35}}, "in_the_top_angstrom_of_a_cell_of_the_bare_face": "3 V and 2 C", "area_angstrom2": 89.2, "film_principal_strains": [0.0435, -0.0185], "angle_as_laid_between_film_shortest_in_plane_bond_and_face_shortest_repeat_degrees": 21.1, "k_mesh": [4, 2, 1], "crystals": ["V₂C is indexed in Pbcn, with a = 4.503 Å, b = 5.727 Å, c = 4.994 Å, as DFT relaxed it. It started from the Crystallography Open Database's entry 1533881, which PET-MAD relaxed first.", "CuPd is indexed in Pm-3m, with a = 2.966 Å, as DFT relaxed it. It started from the Crystallography Open Database's entry 9008813, which PET-MAD relaxed first."], "structure_relaxed_by_PET_MAD": {"cell_angstrom": [[-3.016, 6.632, 0.0], [-10.433, -6.632, 0.0], [0.0, 0.0, 27.014]], "elements": ["V", "V", "V", "V", "V", "V", "C", "C", "C", "C", "V", "V", "V", "V", "C", "C", "C", "C", "V", "V", "V", "V", "V", "V", "V", "V", "V", "V", "V", "V", "C", "C", "C", "C", "V", "V", "V", "V", "C", "C", "C", "C", "V", "V", "V", "V", "V", "V", "V", "V", "V", "V", "V", "V", "C", "C", "C", "C", "V", "V", "V", "V", "C", "C", "C", "C", "V", "V", "V", "V", "V", "V", "Pd", "Pd", "Pd", "Pd", "Pd", "Pd", "Pd", "Cu", "Cu", "Cu", "Cu", "Cu", "Cu", "Cu", "Pd", "Pd", "Pd", "Pd", "Pd", "Pd", "Pd", "Cu", "Cu", "Cu", "Cu", "Cu", "Cu", "Cu", "Pd", "Pd", "Pd", "Pd", "Pd", "Pd", "Pd", "Cu", "Cu", "Cu", "Cu", "Cu", "Cu", "Cu", "Pd", "Pd", "Pd", "Pd", "Pd", "Pd", "Pd", "Cu", "Cu", "Cu", "Cu", "Cu", "Cu", "Cu"], "positions_angstrom": [[-4.177, 0.775, 5.5], [-10.901, 0.775, 5.5], [-1.457, 0.414, 6.039], [-8.181, 0.414, 6.039], [-6.08, -1.429, 6.28], [-2.371, 5.203, 6.28], [-4.323, 5.074, 6.149], [-8.032, -1.559, 6.149], [-2.794, 1.931, 6.113], [-9.519, 1.931, 6.113], [-3.232, -1.666, 6.545], [-9.956, -1.666, 6.545], [-4.214, 3.2, 6.836], [-7.922, -3.432, 6.836], [-6.199, 3.021, 6.844], [-9.908, -3.612, 6.844], [-4.649, -0.273, 6.992], [-11.374, -0.273, 6.992], [-1.425, 2.971, 7.198], [-8.149, 2.971, 7.198], [-6.093, 1.109, 7.429], [-9.802, -5.524, 7.429], [-3.256, 0.838, 7.928], [-9.98, 0.838, 7.928], [-4.218, 5.711, 8.219], [-7.927, -0.921, 8.219], [-5.074, -1.198, 8.692], [-11.799, -1.198, 8.692], [-6.013, 3.531, 8.929], [-9.722, -3.101, 8.929], [-7.998, 3.458, 9.151], [-11.707, -3.174, 9.151], [-6.491, 0.142, 9.151], [-13.215, 0.142, 9.151], [-3.259, 3.301, 9.323], [-6.968, -3.331, 9.323], [-1.153, 1.538, 9.705], [-7.876, 1.534, 9.702], [-4.627, 4.682, 9.875], [-8.339, -1.958, 9.884], [-3.128, 1.369, 9.888], [-9.852, 1.362, 9.888], [-5.104, 1.272, 10.125], [-8.816, -5.357, 10.111], [-3.025, -0.605, 10.34], [-9.742, -0.613, 10.37], [-3.213, 5.772, 10.829], [-6.926, -0.863, 10.823], [-4.89, -2.599, 11.079], [-11.609, -2.614, 11.102], [-5.062, 3.726, 11.572], [-8.763, -2.912, 11.598], [-3.02, 1.838, 11.854], [-9.754, 1.828, 11.855], [-3.486, -1.509, 12.007], [-10.211, -1.529, 12.05], [-4.976, 1.78, 12.159], [-8.7, -4.856, 12.122], [-6.936, 1.596, 12.282], [-10.645, -5.033, 12.324], [-4.871, -0.143, 12.716], [-11.617, -0.152, 12.647], [-1.657, 2.944, 12.833], [-8.383, 2.931, 12.776], [-3.142, 6.341, 12.894], [-6.844, -0.292, 12.875], [-2.077, -0.419, 12.933], [-8.816, -0.403, 12.959], [-3.06, 4.369, 13.106], [-6.72, -2.276, 13.123], [-6.897, 3.98, 13.504], [-10.576, -2.641, 13.58], [-2.167, 1.939, 14.689], [-7.928, -2.896, 15.122], [-12.071, -1.869, 15.313], [-2.888, -0.928, 15.222], [-7.08, 0.041, 15.028], [-8.104, -5.741, 14.91], [-6.466, 2.71, 15.418], [-10.083, -4.205, 15.323], [-5.358, -1.859, 15.296], [-9.523, -0.981, 15.287], [-10.786, -6.65, 14.98], [-4.561, 0.998, 15.121], [-5.839, -4.548, 14.577], [-4.13, 3.735, 15.21], [-10.851, -5.265, 17.345], [-5.894, -3.385, 17.22], [-10.163, -2.408, 17.31], [-0.947, -1.375, 17.266], [-5.221, -0.427, 17.323], [-9.495, 0.513, 17.276], [-4.635, 2.386, 17.36], [-12.635, -3.397, 17.238], [-7.661, -1.405, 17.236], [-11.924, -0.352, 17.277], [-2.811, 0.581, 17.239], [-7.095, 1.32, 17.355], [-8.351, -4.318, 17.267], [-3.437, -2.323, 17.358], [-2.645, 1.93, 19.417], [-8.176, -2.807, 19.417], [-12.45, -1.86, 19.417], [-3.274, -0.912, 19.417], [-7.547, 0.035, 19.417], [-8.805, -5.649, 19.417], [-6.918, 2.878, 19.417], [-10.627, -3.754, 19.417], [-5.725, -1.86, 19.417], [-9.998, -0.912, 19.417], [-11.256, -6.597, 19.417], [-5.096, 0.983, 19.417], [-6.354, -4.702, 19.417], [-4.467, 3.825, 19.417], [-10.942, -5.176, 21.514], [-6.04, -3.281, 21.514], [-10.313, -2.333, 21.514], [-1.138, -1.386, 21.514], [-5.411, -0.438, 21.514], [-9.684, 0.509, 21.514], [-4.782, 2.404, 21.514], [-12.764, -3.281, 21.514], [-7.862, -1.386, 21.514], [-12.135, -0.438, 21.514], [-2.96, 0.509, 21.514], [-7.233, 1.456, 21.514], [-8.491, -4.228, 21.514], [-3.589, -2.333, 21.514]]}, "structure_relaxed_by_DFT": {"cell_angstrom": [[-3.016, 6.632, 0.0], [-10.433, -6.632, 0.0], [0.0, 0.0, 27.014]], "elements": ["V", "V", "V", "V", "V", "V", "C", "C", "C", "C", "V", "V", "V", "V", "C", "C", "C", "C", "V", "V", "V", "V", "V", "V", "V", "V", "V", "V", "V", "V", "C", "C", "C", "C", "V", "V", "V", "V", "C", "C", "C", "C", "V", "V", "V", "V", "V", "V", "V", "V", "V", "V", "V", "V", "C", "C", "C", "C", "V", "V", "V", "V", "C", "C", "C", "C", "V", "V", "V", "V", "V", "V", "Pd", "Pd", "Pd", "Pd", "Pd", "Pd", "Pd", "Cu", "Cu", "Cu", "Cu", "Cu", "Cu", "Cu", "Pd", "Pd", "Pd", "Pd", "Pd", "Pd", "Pd", "Cu", "Cu", "Cu", "Cu", "Cu", "Cu", "Cu", "Pd", "Pd", "Pd", "Pd", "Pd", "Pd", "Pd", "Cu", "Cu", "Cu", "Cu", "Cu", "Cu", "Cu", "Pd", "Pd", "Pd", "Pd", "Pd", "Pd", "Pd", "Cu", "Cu", "Cu", "Cu", "Cu", "Cu", "Cu"], "positions_angstrom": [[-4.177, 0.775, 5.5], [-10.901, 0.775, 5.5], [-1.457, 0.414, 6.039], [-8.181, 0.414, 6.039], [-6.08, -1.429, 6.28], [-2.371, 5.203, 6.28], [-4.323, 5.074, 6.149], [-8.032, -1.559, 6.149], [-2.794, 1.931, 6.113], [-9.519, 1.931, 6.113], [-3.232, -1.666, 6.545], [-9.956, -1.666, 6.545], [-4.214, 3.2, 6.836], [-7.922, -3.432, 6.836], [-6.199, 3.021, 6.844], [-9.908, -3.612, 6.844], [-4.649, -0.273, 6.992], [-11.374, -0.273, 6.992], [-1.425, 2.971, 7.198], [-8.149, 2.971, 7.198], [-6.093, 1.109, 7.429], [-9.802, -5.524, 7.429], [-3.256, 0.838, 7.928], [-9.98, 0.838, 7.928], [-4.218, 5.711, 8.219], [-7.927, -0.921, 8.219], [-5.074, -1.198, 8.692], [-11.799, -1.198, 8.692], [-6.013, 3.531, 8.929], [-9.722, -3.101, 8.929], [-7.998, 3.458, 9.151], [-11.707, -3.174, 9.151], [-6.491, 0.142, 9.151], [-13.215, 0.142, 9.151], [-3.259, 3.301, 9.323], [-6.968, -3.331, 9.323], [-1.15, 1.536, 9.688], [-7.876, 1.533, 9.688], [-4.632, 4.685, 9.87], [-8.341, -1.951, 9.88], [-3.122, 1.379, 9.88], [-9.85, 1.374, 9.879], [-5.102, 1.287, 10.076], [-8.818, -5.332, 10.062], [-3.025, -0.597, 10.315], [-9.748, -0.601, 10.347], [-3.209, 5.756, 10.796], [-6.916, -0.873, 10.802], [-4.884, -2.581, 11.057], [-11.591, -2.612, 11.082], [-5.064, 3.701, 11.567], [-8.753, -2.92, 11.597], [-3.009, 1.824, 11.837], [-9.748, 1.831, 11.835], [-3.492, -1.499, 11.985], [-10.208, -1.528, 12.036], [-4.961, 1.761, 12.138], [-8.692, -4.865, 12.108], [-6.923, 1.61, 12.234], [-10.64, -5.024, 12.276], [-4.89, -0.143, 12.713], [-11.626, -0.155, 12.626], [-1.653, 2.951, 12.795], [-8.374, 2.942, 12.744], [-3.148, 6.355, 12.844], [-6.846, -0.275, 12.84], [-2.085, -0.435, 12.915], [-8.812, -0.417, 12.927], [-3.028, 4.374, 13.051], [-6.693, -2.266, 13.092], [-6.895, 3.993, 13.496], [-10.619, -2.622, 13.582], [-2.159, 1.958, 14.62], [-7.955, -2.853, 15.047], [-12.119, -1.839, 15.28], [-2.913, -0.887, 15.172], [-7.065, 0.067, 14.945], [-8.078, -5.708, 14.838], [-6.462, 2.707, 15.352], [-10.06, -4.224, 15.231], [-5.367, -1.835, 15.232], [-9.532, -0.939, 15.231], [-10.782, -6.618, 14.898], [-4.545, 1.048, 15.047], [-5.844, -4.528, 14.547], [-4.158, 3.758, 15.14], [-10.848, -5.243, 17.246], [-5.897, -3.353, 17.133], [-10.143, -2.405, 17.198], [-0.95, -1.352, 17.165], [-5.205, -0.398, 17.222], [-9.489, 0.542, 17.191], [-4.614, 2.406, 17.265], [-12.629, -3.376, 17.161], [-7.656, -1.369, 17.148], [-11.91, -0.322, 17.195], [-2.798, 0.604, 17.161], [-7.095, 1.346, 17.27], [-8.343, -4.304, 17.173], [-3.43, -2.317, 17.261], [-2.628, 1.947, 19.303], [-8.159, -2.791, 19.303], [-12.432, -1.843, 19.303], [-3.256, -0.896, 19.303], [-7.53, 0.052, 19.303], [-8.788, -5.633, 19.303], [-6.901, 2.894, 19.303], [-10.61, -3.738, 19.303], [-5.708, -1.843, 19.303], [-9.981, -0.896, 19.303], [-11.239, -6.581, 19.303], [-5.079, 0.999, 19.303], [-6.336, -4.686, 19.303], [-4.45, 3.842, 19.303], [-10.924, -5.159, 21.4], [-6.022, -3.264, 21.4], [-10.295, -2.317, 21.4], [-1.12, -1.37, 21.4], [-5.393, -0.422, 21.4], [-9.666, 0.525, 21.4], [-4.764, 2.42, 21.4], [-12.746, -3.264, 21.4], [-7.844, -1.37, 21.4], [-12.118, -0.422, 21.4], [-2.942, 0.525, 21.4], [-7.215, 1.473, 21.4], [-8.473, -4.212, 21.4], [-3.571, -2.317, 21.4]]}, "run_times": ["search of a film's placings with PET-MAD (128 atoms): 136 s on 16 vCPUs (AMD EPYC).", "r²SCAN+rVV10 relaxation of a slab, 5 runs (56 to 128 atoms): 76 to 762 s each on 16 vCPUs (AMD EPYC, Intel Xeon)."]}